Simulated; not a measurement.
{"series": "F atoms in place of O in amorphous In–Ga–Zn oxides with Ga:Zn = 1:2", "what_changes": "In's share of the cations, and the rate of cooling where the members' names differ in it", "about": "These values are gathered from the members' own records, and the series may have further members that aren't given here. A pair of members is compared in the methods that have both. The methods disagree on it if two put it in opposite orders, each by more than any stated margin, and it's otherwise too close to tell if one is within that margin. Signs are counted likewise. A percentage is null where the mean size is within the margin. Agreement between methods doesn't show that they're right.", "quantities": [{"quantity": "the mean over sites of the barrier of the lowest hop found at charge +1 (F moves to another place), in eV", "methods_and_checks": ["Plane-wave PAW DFT in our DFT code, in periodic amorphous cells of about 72 metal atoms that a learned potential quenched and r²SCAN relaxed. r²SCAN found the structures, and the hybrids are single points there. DD-PBE0 has 1/ε∞ of exact exchange, and HISS is a double range-separated hybrid. Each site is an O that was chosen at random, apart from its cell's others. \"HSE06, relaxed\" is no single point, but has each structure converged again in HSE06. At each charge DFT relaxed starting structures about the site. Where a first round of those gave a form of the wanted sort, with an even number of electrons, a learned potential proposed more. The lowest form of that sort was taken, which needn't be the lowest in the cell. Where hops were searched, it then settled, step by step, into any lower minimum that it reaches with its charge kept, either over less than 0.2 eV or, if that minimum is no hop away, by a way no higher than its lowest hop. The film wasn't annealed about it. At +1 it's the ion F⁻ at the chosen O's site, or within 2.5 Å of it. At −1, r²SCAN searched for a form that traps two further electrons on metals, of which one lies within 4.2 Å of that site or of the ion. Where there is none, or the level (+1/−1) lies over the conduction edge, it's a shallow donor as far as this search shows, and any such trap is at most metastable. Its starts had the ion at or beside its site, so that form and level are for an ion that has had no time to diffuse away. Parting into a neutral vacancy and a distant ion is often lower, and is estimated apart, where both were calculated. That adds the vacancy's formation energy to that of the added ion that is its cell's lowest in r²SCAN, with no interaction or barrier. Charge 0 wasn't searched, since all three traps of one electron that we tested gave it to the band in a larger cell. A hop moves the defect by over 1.5 Å, or changes which anions are bonded to each other. It keeps its charge all the way, and in r²SCAN has a barrier back of at least 0.15 eV. Ways on which the charge leaves for a band weren't aimed at, and don't count. A move of under 2.5 Å counts only if the ion both loses a metal and gains one. Changing places with an O was hardly searched. A hop may only cross the void that it's in, and leaving that can take several times as much, so the lowest doesn't show how mobile it is. Its hops were aimed at places between the film's atoms. Most leave its own site vacant, though an O may move in. Those by way of a second vacancy, which may be far lower, weren't searched. A hop's barrier is r²SCAN's highest saddle over the start, with no zero-point energy or correction for images. Where it has several, those within 0.1 eV of that one were tested too, and some lower ones, as where its prefactor is large. Its rate adds the waiting time over any of them that lengthens the wait by a quarter or more in some method. An untested one may still be the slowest. A rate is along that one way, and counts no time in any minimum but the start. A hop's end may fall further. A single hop may be undone, so these aren't the activation energies of diffusion. A hop is a site's lowest of its sort in r²SCAN, even where the defect would sooner ionise. A site has no value where none of that sort was converged, and may have none where its search suggests a lower one, so those that have one needn't be typical. Nor has it one in a method in which the hop is shallow, with a filled level at its start or a counted saddle over the conduction edge or within 0.3 eV of it. Of a site's hops that end with the same sort of bonds among anions, only the lowest counts, and none does where a lower way was left unjoined. Two sites that lead to one form and hop count once. The methods share their sites, so they can agree on a difference that is only the sites' scatter. At 14 sites of seven such defects in two compositions, r²SCAN's search was repeated with about twice the starts and paths. Two, of F and Cl in an O's place, found lower starts and hadn't ended. Of the others' 14 lowest barriers, eight stayed within 0.05 eV, and six fell, by 3 to 23%, so a lower hop is often missed. Converged again in cells four times as large, in r²SCAN at the lower cutoff, 13 barriers moved by 0.06 eV (root mean square; 4% of their mean), and one of them by about 20%. Another, which moves 26 atoms, didn't converge there. At the same structures, 94 r²SCAN barriers, none of them O₂'s, differed in VASP by 0.05 eV (root mean square; 4% of their mean), and the oxide ion's by 9%. Against the RPA at the same structures, 131 barriers of F, Cl, N₂ and the oxide ion differed by 8% in r²SCAN, 4% in HSE06, 5% in DD-PBE0 and 14% in HISS (root mean squares, over their mean of 1.3 eV). These defects' prefactors weren't tested, and nor was the harmonic approximation. We know of no measured barrier or rate that is surely this defect's, so these values are unchecked."], "members": [{"member": "In:Ga:Zn = 0:1:2, cooled at 30 K/ps", "note": "Over 11 of 14 sites, with a standard error of about 0.13. Those that have it needn't be typical.", "r²SCAN": 1.66, "HSE06": 1.74, "DD-PBE0": 1.77, "HISS": 1.85, "HSE06, relaxed": 1.74}, {"member": "In:Ga:Zn = 1:3:6, cooled at 10 K/ps", "note": "Over 16 of 16 sites, with a standard error of about 0.14.", "r²SCAN": 1.32, "HSE06": 1.37, "DD-PBE0": 1.39, "HISS": 1.44, "HSE06, relaxed": 1.38}, {"member": "In:Ga:Zn = 1:1:2, cooled at 30 K/ps", "note": "Over 11 of 16 sites, with a standard error of about 0.14. Those that have it needn't be typical.", "r²SCAN": 1.56, "HSE06": 1.62, "DD-PBE0": 1.63, "HISS": 1.69, "HSE06, relaxed": 1.62}, {"member": "In:Ga:Zn = 2:1:2, cooled at 10 K/ps", "note": "Over 12 of 14 sites, with a standard error of about 0.19.", "r²SCAN": 1.39, "HSE06": 1.46, "DD-PBE0": 1.47, "HISS": 1.59, "HSE06, relaxed": 1.45}, {"member": "In:Ga:Zn = 3:1:2, cooled at 10 K/ps", "note": "Over 13 of 14 sites, with a standard error of about 0.16.", "r²SCAN": 1.25, "HSE06": 1.21, "DD-PBE0": 1.21, "HISS": 1.18, "HSE06, relaxed": 1.21}], "agreement": {"margin": 0.27, "all methods": {"on_each_member's_sign": {"agree": 5, "disagree": 0}, "on_each_pair's_order": {"agree": 3, "disagree": 0, "too_close_to_tell": 7}}, "HSE06 against r²SCAN": {"on_each_member's_sign": {"agree": 5, "disagree": 0}, "on_each_pair's_order": {"agree": 3, "disagree": 0, "too_close_to_tell": 7}, "mean_difference": 0.044, "mean_absolute_difference_as_percent_of_the_mean_size": 4.2, "mean_absolute_difference_in_changes_between_members_as_percent_of_their_mean_size": null}, "DD-PBE0 against r²SCAN": {"on_each_member's_sign": {"agree": 5, "disagree": 0}, "on_each_pair's_order": {"agree": 3, "disagree": 0, "too_close_to_tell": 7}, "mean_difference": 0.058, "mean_absolute_difference_as_percent_of_the_mean_size": 5.2, "mean_absolute_difference_in_changes_between_members_as_percent_of_their_mean_size": null}, "HISS against r²SCAN": {"on_each_member's_sign": {"agree": 5, "disagree": 0}, "on_each_pair's_order": {"agree": 3, "disagree": 0, "too_close_to_tell": 7}, "mean_difference": 0.114, "mean_absolute_difference_as_percent_of_the_mean_size": 9.9, "mean_absolute_difference_in_changes_between_members_as_percent_of_their_mean_size": null}, "HSE06, relaxed against r²SCAN": {"on_each_member's_sign": {"agree": 5, "disagree": 0}, "on_each_pair's_order": {"agree": 3, "disagree": 0, "too_close_to_tell": 7}, "mean_difference": 0.044, "mean_absolute_difference_as_percent_of_the_mean_size": 4.2, "mean_absolute_difference_in_changes_between_members_as_percent_of_their_mean_size": null}}}, {"quantity": "the mean over sites of log10 of the rate per second of the lowest hop found at charge +1 (F moves to another place), at 400 °C", "methods_and_checks": ["Plane-wave PAW DFT in our DFT code, in periodic amorphous cells of about 72 metal atoms that a learned potential quenched and r²SCAN relaxed. r²SCAN found the structures, and the hybrids are single points there. DD-PBE0 has 1/ε∞ of exact exchange, and HISS is a double range-separated hybrid. Each site is an O that was chosen at random, apart from its cell's others. \"HSE06, relaxed\" is no single point, but has each structure converged again in HSE06. At each charge DFT relaxed starting structures about the site. Where a first round of those gave a form of the wanted sort, with an even number of electrons, a learned potential proposed more. The lowest form of that sort was taken, which needn't be the lowest in the cell. Where hops were searched, it then settled, step by step, into any lower minimum that it reaches with its charge kept, either over less than 0.2 eV or, if that minimum is no hop away, by a way no higher than its lowest hop. The film wasn't annealed about it. At +1 it's the ion F⁻ at the chosen O's site, or within 2.5 Å of it. At −1, r²SCAN searched for a form that traps two further electrons on metals, of which one lies within 4.2 Å of that site or of the ion. Where there is none, or the level (+1/−1) lies over the conduction edge, it's a shallow donor as far as this search shows, and any such trap is at most metastable. Its starts had the ion at or beside its site, so that form and level are for an ion that has had no time to diffuse away. Parting into a neutral vacancy and a distant ion is often lower, and is estimated apart, where both were calculated. That adds the vacancy's formation energy to that of the added ion that is its cell's lowest in r²SCAN, with no interaction or barrier. Charge 0 wasn't searched, since all three traps of one electron that we tested gave it to the band in a larger cell. A hop moves the defect by over 1.5 Å, or changes which anions are bonded to each other. It keeps its charge all the way, and in r²SCAN has a barrier back of at least 0.15 eV. Ways on which the charge leaves for a band weren't aimed at, and don't count. A move of under 2.5 Å counts only if the ion both loses a metal and gains one. Changing places with an O was hardly searched. A hop may only cross the void that it's in, and leaving that can take several times as much, so the lowest doesn't show how mobile it is. Its hops were aimed at places between the film's atoms. Most leave its own site vacant, though an O may move in. Those by way of a second vacancy, which may be far lower, weren't searched. A hop's barrier is r²SCAN's highest saddle over the start, with no zero-point energy or correction for images. Where it has several, those within 0.1 eV of that one were tested too, and some lower ones, as where its prefactor is large. Its rate adds the waiting time over any of them that lengthens the wait by a quarter or more in some method. An untested one may still be the slowest. A rate is along that one way, and counts no time in any minimum but the start. A hop's end may fall further. A single hop may be undone, so these aren't the activation energies of diffusion. A hop is a site's lowest of its sort in r²SCAN, even where the defect would sooner ionise. A site has no value where none of that sort was converged, and may have none where its search suggests a lower one, so those that have one needn't be typical. Nor has it one in a method in which the hop is shallow, with a filled level at its start or a counted saddle over the conduction edge or within 0.3 eV of it. Of a site's hops that end with the same sort of bonds among anions, only the lowest counts, and none does where a lower way was left unjoined. Rates are from harmonic transition-state theory with quantum modes and no thermal expansion, times Skodje and Truhlar's tunnelling factor for a parabolic barrier. A prefactor is one saddle's rate divided by exp(−barrier/kT), so it includes the zero-point energy, which the barrier leaves out. Every method's rate has r²SCAN's prefactor, in which any other mode within 15 cm⁻¹ of zero counts as 15. Two sites that lead to one form and hop count once. The methods share their sites, so they can agree on a difference that is only the sites' scatter. At 14 sites of seven such defects in two compositions, r²SCAN's search was repeated with about twice the starts and paths. Two, of F and Cl in an O's place, found lower starts and hadn't ended. Of the others' 14 lowest barriers, eight stayed within 0.05 eV, and six fell, by 3 to 23%, so a lower hop is often missed. Converged again in cells four times as large, in r²SCAN at the lower cutoff, 13 barriers moved by 0.06 eV (root mean square; 4% of their mean), and one of them by about 20%. Another, which moves 26 atoms, didn't converge there. At the same structures, 94 r²SCAN barriers, none of them O₂'s, differed in VASP by 0.05 eV (root mean square; 4% of their mean), and the oxide ion's by 9%. Against the RPA at the same structures, 131 barriers of F, Cl, N₂ and the oxide ion differed by 8% in r²SCAN, 4% in HSE06, 5% in DD-PBE0 and 14% in HISS (root mean squares, over their mean of 1.3 eV). These defects' prefactors weren't tested, and nor was the harmonic approximation. We know of no measured barrier or rate that is surely this defect's, so these values are unchecked."], "members": [{"member": "In:Ga:Zn = 0:1:2, cooled at 30 K/ps", "note": "Over 11 of 14 sites, with a standard error of about 0.90. Those that have it needn't be typical.", "r²SCAN": 0.9, "HSE06": 0.3, "DD-PBE0": 0.1, "HISS": -0.5, "HSE06, relaxed": 0.3}, {"member": "In:Ga:Zn = 1:3:6, cooled at 10 K/ps", "note": "Over 16 of 16 sites, with a standard error of about 0.97.", "r²SCAN": 3.0, "HSE06": 2.6, "DD-PBE0": 2.5, "HISS": 2.2, "HSE06, relaxed": 2.6}, {"member": "In:Ga:Zn = 1:1:2, cooled at 30 K/ps", "note": "Over 10 of 16 sites, with a standard error of about 1.20. Those that have it needn't be typical.", "r²SCAN": 1.3, "HSE06": 0.9, "DD-PBE0": 0.8, "HISS": 0.4, "HSE06, relaxed": 0.9}, {"member": "In:Ga:Zn = 2:1:2, cooled at 10 K/ps", "note": "Over 12 of 14 sites, with a standard error of about 1.56.", "r²SCAN": 2.8, "HSE06": 2.4, "DD-PBE0": 2.3, "HISS": 1.4, "HSE06, relaxed": 2.4}, {"member": "In:Ga:Zn = 3:1:2, cooled at 10 K/ps", "note": "Over 13 of 14 sites, with a standard error of about 1.18.", "r²SCAN": 3.0, "HSE06": 3.3, "DD-PBE0": 3.3, "HISS": 3.5, "HSE06, relaxed": 3.3}], "agreement": {"margin": 2.21, "all methods": {"on_each_member's_sign": {"agree": 1, "disagree": 0, "too_close_to_tell": 4}, "on_each_pair's_order": {"agree": 0, "disagree": 0, "too_close_to_tell": 10}}, "HSE06 against r²SCAN": {"on_each_member's_sign": {"agree": 3, "disagree": 0, "too_close_to_tell": 2}, "on_each_pair's_order": {"agree": 0, "disagree": 0, "too_close_to_tell": 10}, "mean_difference": -0.3, "mean_absolute_difference_as_percent_of_the_mean_size": null, "mean_absolute_difference_in_changes_between_members_as_percent_of_their_mean_size": null}, "DD-PBE0 against r²SCAN": {"on_each_member's_sign": {"agree": 3, "disagree": 0, "too_close_to_tell": 2}, "on_each_pair's_order": {"agree": 0, "disagree": 0, "too_close_to_tell": 10}, "mean_difference": -0.4, "mean_absolute_difference_as_percent_of_the_mean_size": null, "mean_absolute_difference_in_changes_between_members_as_percent_of_their_mean_size": null}, "HISS against r²SCAN": {"on_each_member's_sign": {"agree": 1, "disagree": 0, "too_close_to_tell": 4}, "on_each_pair's_order": {"agree": 0, "disagree": 0, "too_close_to_tell": 10}, "mean_difference": -0.8, "mean_absolute_difference_as_percent_of_the_mean_size": null, "mean_absolute_difference_in_changes_between_members_as_percent_of_their_mean_size": null}, "HSE06, relaxed against r²SCAN": {"on_each_member's_sign": {"agree": 3, "disagree": 0, "too_close_to_tell": 2}, "on_each_pair's_order": {"agree": 0, "disagree": 0, "too_close_to_tell": 10}, "mean_difference": -0.3, "mean_absolute_difference_as_percent_of_the_mean_size": null, "mean_absolute_difference_in_changes_between_members_as_percent_of_their_mean_size": null}}}, {"quantity": "the mean over sites of the level (+1/−1) from the conduction edge, in eV", "methods_and_checks": ["Plane-wave PAW DFT in our DFT code, in periodic amorphous cells of about 72 metal atoms that a learned potential quenched and r²SCAN relaxed. r²SCAN found the structures, and the hybrids are single points there. DD-PBE0 has 1/ε∞ of exact exchange, and HISS is a double range-separated hybrid. Each site is an O that was chosen at random, apart from its cell's others. \"HSE06, relaxed\" is no single point, but has each structure converged again in HSE06. At each charge DFT relaxed starting structures about the site. Where a first round of those gave a form of the wanted sort, with an even number of electrons, a learned potential proposed more. The lowest form of that sort was taken, which needn't be the lowest in the cell. Where hops were searched, it then settled, step by step, into any lower minimum that it reaches with its charge kept, either over less than 0.2 eV or, if that minimum is no hop away, by a way no higher than its lowest hop. The film wasn't annealed about it. At +1 it's the ion F⁻ at the chosen O's site, or within 2.5 Å of it. At −1, r²SCAN searched for a form that traps two further electrons on metals, of which one lies within 4.2 Å of that site or of the ion. Where there is none, or the level (+1/−1) lies over the conduction edge, it's a shallow donor as far as this search shows, and any such trap is at most metastable. Its starts had the ion at or beside its site, so that form and level are for an ion that has had no time to diffuse away. Parting into a neutral vacancy and a distant ion is often lower, and is estimated apart, where both were calculated. That adds the vacancy's formation energy to that of the added ion that is its cell's lowest in r²SCAN, with no interaction or barrier. Charge 0 wasn't searched, since all three traps of one electron that we tested gave it to the band in a larger cell. A formation energy has the Fermi level at the same method's conduction edge, counts F from ½F₂ and O from ½O₂ at rest, and has Kumagai and Oba's correction for a charge's images. A level (q/q′) is the Fermi level at which those charges' lowest forms tie. Unless they say otherwise, levels are counted from the same method's conduction edge in the perfect cell, with its atoms at rest, so a positive one is in the band. The valence edge is that cell's highest filled level, and a level under it means that the holes would rather be in the band. Two charges' forms may lie at different places, and what is calculated from both then includes the energy of that move. A site that has no such form, as one that traps nothing, has no value. Two sites that lead to one form count once. The methods share their sites, so they can agree on a difference that is only the sites' scatter. At 30 sites of ten such defects in three compositions, r²SCAN's search was repeated with up to twice the starts and other random shakes. Of their 55 forms, 51 kept their energy within 0.05 eV. The other four differed by 0.3 to 0.5 eV (20 to 35% of r²SCAN's mean gap), two each way, so a search can miss a lower form. The two that fell were among the five traps beside F or Cl, so the level (+1/−1) may well be too high, there by 0.15 eV. In cells four times as large, relaxed again in r²SCAN at the lower cutoff and with no new search, 55 formation energies moved by 0.13 eV, and 39 levels by 0.12 (root mean squares; both about 9% of that gap). Those of charged added O, of two holes and of two trapped electrons moved by up to 0.5. At the same structures, 16 r²SCAN levels differed in VASP by 0.04 eV, and 47 formation energies by 0.08 (root mean squares; 3 and 6% of that gap). From each method's conduction edge, 27 two-electron levels of added O, and of N, F or Cl in an O's place, lay on average 0.60 eV higher in r²SCAN than in the RPA with G₀W₀'s edge, and 0.42 higher in HSE06 (20 and 14% of G₀W₀'s gap). DD-PBE0's and HISS's differed from the RPA's by 2 and 4% of it (root mean squares). No energy or level of this defect in an amorphous film was compared with a measurement, so those and their trends with composition are unchecked. In crystals, the enthalpies of making ZnF₂ and GaF₃ from their metals' oxides and F₂, with O₂ given off, were compared with measured ones, at 298 K and with r²SCAN's harmonic modes. HSE06's were 2.5% off (0.05 eV for each F; a root mean square), within our bar of 0.2 eV, r²SCAN's and DD-PBE0's 3%, and HISS's 6%. In crystalline In₂O₃ and ZnO, r²SCAN's search found no form that traps further electrons. That agrees with measured films of In₂O₃ and (Mg,Zn)O, in which F is a shallow donor, though most of their F gives no carrier. HSE06's gap of amorphous InGaZnO₄ is 21% under measured ones, and DD-PBE0's and HISS's are 8 to 9% over."], "members": [{"member": "In:Ga:Zn = 0:1:2, cooled at 30 K/ps", "note": "Over 14 of 14 sites, with a standard error of about 0.07. At 5 of the 14 the trap is shallow in r²SCAN, and a larger cell may not hold it. Hops were searched at 14 sites, which lets a form settle lower.", "r²SCAN": 0.61, "HSE06": 0.39, "DD-PBE0": -0.08, "HISS": 0.16, "HSE06, relaxed": 0.37}, {"member": "In:Ga:Zn = 1:3:6, cooled at 10 K/ps", "note": "Over 16 of 16 sites, with a standard error of about 0.05. At 11 of the 16 the trap is shallow in r²SCAN, and a larger cell may not hold it. Hops were searched at 16 sites, which lets a form settle lower.", "r²SCAN": 0.73, "HSE06": 0.52, "DD-PBE0": 0.09, "HISS": 0.25, "HSE06, relaxed": 0.49}, {"member": "In:Ga:Zn = 1:1:2, cooled at 30 K/ps", "note": "Over 13 of 16 sites, with a standard error of about 0.08. At 10 of the 13 the trap is shallow in r²SCAN, and a larger cell may not hold it. Hops were searched at 16 sites, which lets a form settle lower.", "r²SCAN": 0.74, "HSE06": 0.56, "DD-PBE0": 0.17, "HISS": 0.34, "HSE06, relaxed": 0.53}, {"member": "In:Ga:Zn = 2:1:2, cooled at 10 K/ps", "note": "Over 13 of 14 sites, with a standard error of about 0.08. It leaves out the 1 at which r²SCAN found no trap. At 12 of the 13 the trap is shallow in r²SCAN, and a larger cell may not hold it. Hops were searched at 14 sites, which lets a form settle lower.", "r²SCAN": 1.16, "HSE06": 0.98, "DD-PBE0": 0.63, "HISS": 0.73}, {"member": "In:Ga:Zn = 3:1:2, cooled at 10 K/ps", "note": "Over 13 of 14 sites, with a standard error of about 0.11. It leaves out the 1 at which r²SCAN found no trap. At 12 of the 13 the trap is shallow in r²SCAN, and a larger cell may not hold it. Hops were searched at 13 sites, which lets a form settle lower.", "r²SCAN": 1.04, "HSE06": 0.88, "DD-PBE0": 0.55, "HISS": 0.65, "HSE06, relaxed": 0.83}], "agreement": {"margin": 0.16, "all methods": {"on_each_member's_sign": {"agree": 3, "disagree": 0, "too_close_to_tell": 2}, "on_each_pair's_order": {"agree": 6, "disagree": 0, "too_close_to_tell": 4}}, "HSE06 against r²SCAN": {"on_each_member's_sign": {"agree": 5, "disagree": 0}, "on_each_pair's_order": {"agree": 6, "disagree": 0, "too_close_to_tell": 4}, "mean_difference": -0.19, "mean_absolute_difference_as_percent_of_the_mean_size": 22.2, "mean_absolute_difference_in_changes_between_members_as_percent_of_their_mean_size": 10.6}, "DD-PBE0 against r²SCAN": {"on_each_member's_sign": {"agree": 3, "disagree": 0, "too_close_to_tell": 2}, "on_each_pair's_order": {"agree": 6, "disagree": 0, "too_close_to_tell": 4}, "mean_difference": -0.584, "mean_absolute_difference_as_percent_of_the_mean_size": 68.2, "mean_absolute_difference_in_changes_between_members_as_percent_of_their_mean_size": 36.2}, "HISS against r²SCAN": {"on_each_member's_sign": {"agree": 4, "disagree": 0, "too_close_to_tell": 1}, "on_each_pair's_order": {"agree": 6, "disagree": 0, "too_close_to_tell": 4}, "mean_difference": -0.43, "mean_absolute_difference_as_percent_of_the_mean_size": 50.2, "mean_absolute_difference_in_changes_between_members_as_percent_of_their_mean_size": 16.3}, "HSE06, relaxed against r²SCAN": {"on_each_member's_sign": {"agree": 4, "disagree": 0}, "on_each_pair's_order": {"agree": 3, "disagree": 0, "too_close_to_tell": 3}, "mean_difference": -0.225, "mean_absolute_difference_as_percent_of_the_mean_size": 28.8, "mean_absolute_difference_in_changes_between_members_as_percent_of_their_mean_size": 9.2}}}, {"quantity": "the mean over sites of the formation energy at charge +1, in eV", "methods_and_checks": ["Plane-wave PAW DFT in our DFT code, in periodic amorphous cells of about 72 metal atoms that a learned potential quenched and r²SCAN relaxed. r²SCAN found the structures, and the hybrids are single points there. DD-PBE0 has 1/ε∞ of exact exchange, and HISS is a double range-separated hybrid. Each site is an O that was chosen at random, apart from its cell's others. \"HSE06, relaxed\" is no single point, but has each structure converged again in HSE06. At each charge DFT relaxed starting structures about the site. Where a first round of those gave a form of the wanted sort, with an even number of electrons, a learned potential proposed more. The lowest form of that sort was taken, which needn't be the lowest in the cell. Where hops were searched, it then settled, step by step, into any lower minimum that it reaches with its charge kept, either over less than 0.2 eV or, if that minimum is no hop away, by a way no higher than its lowest hop. The film wasn't annealed about it. At +1 it's the ion F⁻ at the chosen O's site, or within 2.5 Å of it. At −1, r²SCAN searched for a form that traps two further electrons on metals, of which one lies within 4.2 Å of that site or of the ion. Where there is none, or the level (+1/−1) lies over the conduction edge, it's a shallow donor as far as this search shows, and any such trap is at most metastable. Its starts had the ion at or beside its site, so that form and level are for an ion that has had no time to diffuse away. Parting into a neutral vacancy and a distant ion is often lower, and is estimated apart, where both were calculated. That adds the vacancy's formation energy to that of the added ion that is its cell's lowest in r²SCAN, with no interaction or barrier. Charge 0 wasn't searched, since all three traps of one electron that we tested gave it to the band in a larger cell. A formation energy has the Fermi level at the same method's conduction edge, counts F from ½F₂ and O from ½O₂ at rest, and has Kumagai and Oba's correction for a charge's images. A level (q/q′) is the Fermi level at which those charges' lowest forms tie. Unless they say otherwise, levels are counted from the same method's conduction edge in the perfect cell, with its atoms at rest, so a positive one is in the band. The valence edge is that cell's highest filled level, and a level under it means that the holes would rather be in the band. Two charges' forms may lie at different places, and what is calculated from both then includes the energy of that move. A site that has no such form, as one that traps nothing, has no value. Two sites that lead to one form count once. The methods share their sites, so they can agree on a difference that is only the sites' scatter. At 30 sites of ten such defects in three compositions, r²SCAN's search was repeated with up to twice the starts and other random shakes. Of their 55 forms, 51 kept their energy within 0.05 eV. The other four differed by 0.3 to 0.5 eV (20 to 35% of r²SCAN's mean gap), two each way, so a search can miss a lower form. The two that fell were among the five traps beside F or Cl, so the level (+1/−1) may well be too high, there by 0.15 eV. In cells four times as large, relaxed again in r²SCAN at the lower cutoff and with no new search, 55 formation energies moved by 0.13 eV, and 39 levels by 0.12 (root mean squares; both about 9% of that gap). Those of charged added O, of two holes and of two trapped electrons moved by up to 0.5. At the same structures, 16 r²SCAN levels differed in VASP by 0.04 eV, and 47 formation energies by 0.08 (root mean squares; 3 and 6% of that gap). From each method's conduction edge, 27 two-electron levels of added O, and of N, F or Cl in an O's place, lay on average 0.60 eV higher in r²SCAN than in the RPA with G₀W₀'s edge, and 0.42 higher in HSE06 (20 and 14% of G₀W₀'s gap). DD-PBE0's and HISS's differed from the RPA's by 2 and 4% of it (root mean squares). No energy or level of this defect in an amorphous film was compared with a measurement, so those and their trends with composition are unchecked. In crystals, the enthalpies of making ZnF₂ and GaF₃ from their metals' oxides and F₂, with O₂ given off, were compared with measured ones, at 298 K and with r²SCAN's harmonic modes. HSE06's were 2.5% off (0.05 eV for each F; a root mean square), within our bar of 0.2 eV, r²SCAN's and DD-PBE0's 3%, and HISS's 6%. In crystalline In₂O₃ and ZnO, r²SCAN's search found no form that traps further electrons. That agrees with measured films of In₂O₃ and (Mg,Zn)O, in which F is a shallow donor, though most of their F gives no carrier. HSE06's gap of amorphous InGaZnO₄ is 21% under measured ones, and DD-PBE0's and HISS's are 8 to 9% over."], "members": [{"member": "In:Ga:Zn = 0:1:2, cooled at 30 K/ps", "note": "Over 14 of 14 sites, with a standard error of about 0.11. Hops were searched at 14 sites, which lets a form settle lower.", "r²SCAN": -0.8, "HSE06": -0.54, "DD-PBE0": -0.07, "HISS": -0.25, "HSE06, relaxed": -0.53}, {"member": "In:Ga:Zn = 1:3:6, cooled at 10 K/ps", "note": "Over 16 of 16 sites, with a standard error of about 0.08. Hops were searched at 16 sites, which lets a form settle lower.", "r²SCAN": -0.84, "HSE06": -0.58, "DD-PBE0": -0.15, "HISS": -0.23, "HSE06, relaxed": -0.55}, {"member": "In:Ga:Zn = 1:1:2, cooled at 30 K/ps", "note": "Over 16 of 16 sites, with a standard error of about 0.07. Hops were searched at 16 sites, which lets a form settle lower.", "r²SCAN": -0.93, "HSE06": -0.69, "DD-PBE0": -0.28, "HISS": -0.33, "HSE06, relaxed": -0.66}, {"member": "In:Ga:Zn = 2:1:2, cooled at 10 K/ps", "note": "Over 14 of 14 sites, with a standard error of about 0.09. At 1 of the 14 sites r²SCAN found no trap for further electrons at the defect. Hops were searched at 14 sites, which lets a form settle lower.", "r²SCAN": -1.21, "HSE06": -1.03, "DD-PBE0": -0.68, "HISS": -0.7}, {"member": "In:Ga:Zn = 3:1:2, cooled at 10 K/ps", "note": "Over 14 of 14 sites, with a standard error of about 0.09. At 1 of the 14 sites r²SCAN found no trap for further electrons at the defect. Hops were searched at 13 sites, which lets a form settle lower.", "r²SCAN": -1.28, "HSE06": -1.09, "DD-PBE0": -0.76, "HISS": -0.77, "HSE06, relaxed": -1.05}], "agreement": {"margin": 0.16, "all methods": {"on_each_member's_sign": {"agree": 3, "disagree": 0, "too_close_to_tell": 2}, "on_each_pair's_order": {"agree": 6, "disagree": 0, "too_close_to_tell": 4}}, "HSE06 against r²SCAN": {"on_each_member's_sign": {"agree": 5, "disagree": 0}, "on_each_pair's_order": {"agree": 6, "disagree": 0, "too_close_to_tell": 4}, "mean_difference": 0.226, "mean_absolute_difference_as_percent_of_the_mean_size": 22.3, "mean_absolute_difference_in_changes_between_members_as_percent_of_their_mean_size": 17.3}, "DD-PBE0 against r²SCAN": {"on_each_member's_sign": {"agree": 3, "disagree": 0, "too_close_to_tell": 2}, "on_each_pair's_order": {"agree": 6, "disagree": 0, "too_close_to_tell": 4}, "mean_difference": 0.624, "mean_absolute_difference_as_percent_of_the_mean_size": 61.7, "mean_absolute_difference_in_changes_between_members_as_percent_of_their_mean_size": 43.6}, "HISS against r²SCAN": {"on_each_member's_sign": {"agree": 5, "disagree": 0}, "on_each_pair's_order": {"agree": 6, "disagree": 0, "too_close_to_tell": 4}, "mean_difference": 0.556, "mean_absolute_difference_as_percent_of_the_mean_size": 54.9, "mean_absolute_difference_in_changes_between_members_as_percent_of_their_mean_size": 21.8}, "HSE06, relaxed against r²SCAN": {"on_each_member's_sign": {"agree": 4, "disagree": 0}, "on_each_pair's_order": {"agree": 3, "disagree": 0, "too_close_to_tell": 3}, "mean_difference": 0.265, "mean_absolute_difference_as_percent_of_the_mean_size": 27.5, "mean_absolute_difference_in_changes_between_members_as_percent_of_their_mean_size": 11.8}}}, {"quantity": "the mean over sites of the formation energy at charge −1, in eV", "methods_and_checks": ["Plane-wave PAW DFT in our DFT code, in periodic amorphous cells of about 72 metal atoms that a learned potential quenched and r²SCAN relaxed. r²SCAN found the structures, and the hybrids are single points there. DD-PBE0 has 1/ε∞ of exact exchange, and HISS is a double range-separated hybrid. Each site is an O that was chosen at random, apart from its cell's others. \"HSE06, relaxed\" is no single point, but has each structure converged again in HSE06. At each charge DFT relaxed starting structures about the site. Where a first round of those gave a form of the wanted sort, with an even number of electrons, a learned potential proposed more. The lowest form of that sort was taken, which needn't be the lowest in the cell. Where hops were searched, it then settled, step by step, into any lower minimum that it reaches with its charge kept, either over less than 0.2 eV or, if that minimum is no hop away, by a way no higher than its lowest hop. The film wasn't annealed about it. At +1 it's the ion F⁻ at the chosen O's site, or within 2.5 Å of it. At −1, r²SCAN searched for a form that traps two further electrons on metals, of which one lies within 4.2 Å of that site or of the ion. Where there is none, or the level (+1/−1) lies over the conduction edge, it's a shallow donor as far as this search shows, and any such trap is at most metastable. Its starts had the ion at or beside its site, so that form and level are for an ion that has had no time to diffuse away. Parting into a neutral vacancy and a distant ion is often lower, and is estimated apart, where both were calculated. That adds the vacancy's formation energy to that of the added ion that is its cell's lowest in r²SCAN, with no interaction or barrier. Charge 0 wasn't searched, since all three traps of one electron that we tested gave it to the band in a larger cell. A formation energy has the Fermi level at the same method's conduction edge, counts F from ½F₂ and O from ½O₂ at rest, and has Kumagai and Oba's correction for a charge's images. A level (q/q′) is the Fermi level at which those charges' lowest forms tie. Unless they say otherwise, levels are counted from the same method's conduction edge in the perfect cell, with its atoms at rest, so a positive one is in the band. The valence edge is that cell's highest filled level, and a level under it means that the holes would rather be in the band. Two charges' forms may lie at different places, and what is calculated from both then includes the energy of that move. A site that has no such form, as one that traps nothing, has no value. Two sites that lead to one form count once. The methods share their sites, so they can agree on a difference that is only the sites' scatter. At 30 sites of ten such defects in three compositions, r²SCAN's search was repeated with up to twice the starts and other random shakes. Of their 55 forms, 51 kept their energy within 0.05 eV. The other four differed by 0.3 to 0.5 eV (20 to 35% of r²SCAN's mean gap), two each way, so a search can miss a lower form. The two that fell were among the five traps beside F or Cl, so the level (+1/−1) may well be too high, there by 0.15 eV. In cells four times as large, relaxed again in r²SCAN at the lower cutoff and with no new search, 55 formation energies moved by 0.13 eV, and 39 levels by 0.12 (root mean squares; both about 9% of that gap). Those of charged added O, of two holes and of two trapped electrons moved by up to 0.5. At the same structures, 16 r²SCAN levels differed in VASP by 0.04 eV, and 47 formation energies by 0.08 (root mean squares; 3 and 6% of that gap). From each method's conduction edge, 27 two-electron levels of added O, and of N, F or Cl in an O's place, lay on average 0.60 eV higher in r²SCAN than in the RPA with G₀W₀'s edge, and 0.42 higher in HSE06 (20 and 14% of G₀W₀'s gap). DD-PBE0's and HISS's differed from the RPA's by 2 and 4% of it (root mean squares). No energy or level of this defect in an amorphous film was compared with a measurement, so those and their trends with composition are unchecked. In crystals, the enthalpies of making ZnF₂ and GaF₃ from their metals' oxides and F₂, with O₂ given off, were compared with measured ones, at 298 K and with r²SCAN's harmonic modes. HSE06's were 2.5% off (0.05 eV for each F; a root mean square), within our bar of 0.2 eV, r²SCAN's and DD-PBE0's 3%, and HISS's 6%. In crystalline In₂O₃ and ZnO, r²SCAN's search found no form that traps further electrons. That agrees with measured films of In₂O₃ and (Mg,Zn)O, in which F is a shallow donor, though most of their F gives no carrier. HSE06's gap of amorphous InGaZnO₄ is 21% under measured ones, and DD-PBE0's and HISS's are 8 to 9% over."], "members": [{"member": "In:Ga:Zn = 0:1:2, cooled at 30 K/ps", "note": "Over 14 of 14 sites, with a standard error of about 0.13. At 5 of the 14 the trap is shallow in r²SCAN, and a larger cell may not hold it. Hops were searched at 14 sites, which lets a form settle lower.", "r²SCAN": 0.42, "HSE06": 0.24, "DD-PBE0": -0.23, "HISS": 0.07, "HSE06, relaxed": 0.22}, {"member": "In:Ga:Zn = 1:3:6, cooled at 10 K/ps", "note": "Over 16 of 16 sites, with a standard error of about 0.10. At 11 of the 16 the trap is shallow in r²SCAN, and a larger cell may not hold it. Hops were searched at 16 sites, which lets a form settle lower.", "r²SCAN": 0.63, "HSE06": 0.45, "DD-PBE0": 0.03, "HISS": 0.27, "HSE06, relaxed": 0.42}, {"member": "In:Ga:Zn = 1:1:2, cooled at 30 K/ps", "note": "Over 13 of 16 sites, with a standard error of about 0.19. At 10 of the 13 the trap is shallow in r²SCAN, and a larger cell may not hold it. Hops were searched at 16 sites, which lets a form settle lower.", "r²SCAN": 0.58, "HSE06": 0.45, "DD-PBE0": 0.07, "HISS": 0.36, "HSE06, relaxed": 0.41}, {"member": "In:Ga:Zn = 2:1:2, cooled at 10 K/ps", "note": "Over 13 of 14 sites, with a standard error of about 0.16. At 1 of the 14 sites r²SCAN found no trap for further electrons at the defect. At 12 of the 13 the trap is shallow in r²SCAN, and a larger cell may not hold it. Hops were searched at 14 sites, which lets a form settle lower.", "r²SCAN": 1.07, "HSE06": 0.9, "DD-PBE0": 0.55, "HISS": 0.71, "HSE06, relaxed": 0.85}, {"member": "In:Ga:Zn = 3:1:2, cooled at 10 K/ps", "note": "Over 13 of 14 sites, with a standard error of about 0.18. At 1 of the 14 sites r²SCAN found no trap for further electrons at the defect. At 12 of the 13 the trap is shallow in r²SCAN, and a larger cell may not hold it. Hops were searched at 13 sites, which lets a form settle lower.", "r²SCAN": 0.78, "HSE06": 0.65, "DD-PBE0": 0.33, "HISS": 0.52, "HSE06, relaxed": 0.6}], "agreement": {"margin": 0.27, "all methods": {"on_each_member's_sign": {"agree": 2, "disagree": 0, "too_close_to_tell": 3}, "on_each_pair's_order": {"agree": 4, "disagree": 0, "too_close_to_tell": 6}}, "HSE06 against r²SCAN": {"on_each_member's_sign": {"agree": 4, "disagree": 0, "too_close_to_tell": 1}, "on_each_pair's_order": {"agree": 4, "disagree": 0, "too_close_to_tell": 6}, "mean_difference": -0.158, "mean_absolute_difference_as_percent_of_the_mean_size": 22.7, "mean_absolute_difference_in_changes_between_members_as_percent_of_their_mean_size": 10.0}, "DD-PBE0 against r²SCAN": {"on_each_member's_sign": {"agree": 2, "disagree": 0, "too_close_to_tell": 3}, "on_each_pair's_order": {"agree": 4, "disagree": 0, "too_close_to_tell": 6}, "mean_difference": -0.546, "mean_absolute_difference_as_percent_of_the_mean_size": 78.4, "mean_absolute_difference_in_changes_between_members_as_percent_of_their_mean_size": 32.7}, "HISS against r²SCAN": {"on_each_member's_sign": {"agree": 3, "disagree": 0, "too_close_to_tell": 2}, "on_each_pair's_order": {"agree": 4, "disagree": 0, "too_close_to_tell": 6}, "mean_difference": -0.31, "mean_absolute_difference_as_percent_of_the_mean_size": 44.5, "mean_absolute_difference_in_changes_between_members_as_percent_of_their_mean_size": 25.3}, "HSE06, relaxed against r²SCAN": {"on_each_member's_sign": {"agree": 4, "disagree": 0, "too_close_to_tell": 1}, "on_each_pair's_order": {"agree": 4, "disagree": 0, "too_close_to_tell": 6}, "mean_difference": -0.196, "mean_absolute_difference_as_percent_of_the_mean_size": 28.2, "mean_absolute_difference_in_changes_between_members_as_percent_of_their_mean_size": 8.7}}}, {"quantity": "the mean over sites of the Fermi level at which the ion at charge +1 would take two electrons and part into a neutral vacancy and a distant ion, from the conduction edge, in eV", "methods_and_checks": ["Plane-wave PAW DFT in our DFT code, in periodic amorphous cells of about 72 metal atoms that a learned potential quenched and r²SCAN relaxed. r²SCAN found the structures, and the hybrids are single points there. DD-PBE0 has 1/ε∞ of exact exchange, and HISS is a double range-separated hybrid. Each site is an O that was chosen at random, apart from its cell's others. \"HSE06, relaxed\" is no single point, but has each structure converged again in HSE06. At each charge DFT relaxed starting structures about the site. Where a first round of those gave a form of the wanted sort, with an even number of electrons, a learned potential proposed more. The lowest form of that sort was taken, which needn't be the lowest in the cell. Where hops were searched, it then settled, step by step, into any lower minimum that it reaches with its charge kept, either over less than 0.2 eV or, if that minimum is no hop away, by a way no higher than its lowest hop. The film wasn't annealed about it. At +1 it's the ion F⁻ at the chosen O's site, or within 2.5 Å of it. At −1, r²SCAN searched for a form that traps two further electrons on metals, of which one lies within 4.2 Å of that site or of the ion. Where there is none, or the level (+1/−1) lies over the conduction edge, it's a shallow donor as far as this search shows, and any such trap is at most metastable. Its starts had the ion at or beside its site, so that form and level are for an ion that has had no time to diffuse away. Parting into a neutral vacancy and a distant ion is often lower, and is estimated apart, where both were calculated. That adds the vacancy's formation energy to that of the added ion that is its cell's lowest in r²SCAN, with no interaction or barrier. Charge 0 wasn't searched, since all three traps of one electron that we tested gave it to the band in a larger cell. A formation energy has the Fermi level at the same method's conduction edge, counts F from ½F₂ and O from ½O₂ at rest, and has Kumagai and Oba's correction for a charge's images. A level (q/q′) is the Fermi level at which those charges' lowest forms tie. Unless they say otherwise, levels are counted from the same method's conduction edge in the perfect cell, with its atoms at rest, so a positive one is in the band. The valence edge is that cell's highest filled level, and a level under it means that the holes would rather be in the band. Two charges' forms may lie at different places, and what is calculated from both then includes the energy of that move. A site that has no such form, as one that traps nothing, has no value. Two sites that lead to one form count once. The methods share their sites, so they can agree on a difference that is only the sites' scatter. At 30 sites of ten such defects in three compositions, r²SCAN's search was repeated with up to twice the starts and other random shakes. Of their 55 forms, 51 kept their energy within 0.05 eV. The other four differed by 0.3 to 0.5 eV (20 to 35% of r²SCAN's mean gap), two each way, so a search can miss a lower form. The two that fell were among the five traps beside F or Cl, so the level (+1/−1) may well be too high, there by 0.15 eV. In cells four times as large, relaxed again in r²SCAN at the lower cutoff and with no new search, 55 formation energies moved by 0.13 eV, and 39 levels by 0.12 (root mean squares; both about 9% of that gap). Those of charged added O, of two holes and of two trapped electrons moved by up to 0.5. At the same structures, 16 r²SCAN levels differed in VASP by 0.04 eV, and 47 formation energies by 0.08 (root mean squares; 3 and 6% of that gap). From each method's conduction edge, 27 two-electron levels of added O, and of N, F or Cl in an O's place, lay on average 0.60 eV higher in r²SCAN than in the RPA with G₀W₀'s edge, and 0.42 higher in HSE06 (20 and 14% of G₀W₀'s gap). DD-PBE0's and HISS's differed from the RPA's by 2 and 4% of it (root mean squares). No energy or level of this defect in an amorphous film was compared with a measurement, so those and their trends with composition are unchecked. In crystals, the enthalpies of making ZnF₂ and GaF₃ from their metals' oxides and F₂, with O₂ given off, were compared with measured ones, at 298 K and with r²SCAN's harmonic modes. HSE06's were 2.5% off (0.05 eV for each F; a root mean square), within our bar of 0.2 eV, r²SCAN's and DD-PBE0's 3%, and HISS's 6%. In crystalline In₂O₃ and ZnO, r²SCAN's search found no form that traps further electrons. That agrees with measured films of In₂O₃ and (Mg,Zn)O, in which F is a shallow donor, though most of their F gives no carrier. HSE06's gap of amorphous InGaZnO₄ is 21% under measured ones, and DD-PBE0's and HISS's are 8 to 9% over."], "members": [{"member": "In:Ga:Zn = 0:1:2, cooled at 30 K/ps", "note": "Over 12 of 14 sites, with a standard error of about 0.07. Hops were searched at 14 sites, which lets a form settle lower.", "r²SCAN": 0.46, "HSE06": 0.22, "DD-PBE0": -0.26, "HISS": -0.06, "HSE06, relaxed": 0.21}, {"member": "In:Ga:Zn = 1:3:6, cooled at 10 K/ps", "note": "Over 14 of 16 sites, with a standard error of about 0.06. At 1 of the 14 the vacancy is shallow in r²SCAN. Hops were searched at 16 sites, which lets a form settle lower.", "r²SCAN": 0.53, "HSE06": 0.32, "DD-PBE0": -0.11, "HISS": 0.04, "HSE06, relaxed": 0.29}, {"member": "In:Ga:Zn = 1:1:2, cooled at 30 K/ps", "note": "Over 14 of 16 sites, with a standard error of about 0.06. Hops were searched at 16 sites, which lets a form settle lower.", "r²SCAN": 0.49, "HSE06": 0.3, "DD-PBE0": -0.1, "HISS": 0.03, "HSE06, relaxed": 0.27}, {"member": "In:Ga:Zn = 2:1:2, cooled at 10 K/ps", "note": "Over 13 of 14 sites, with a standard error of about 0.06. At 3 of the 13 the vacancy is shallow in r²SCAN. Hops were searched at 14 sites, which lets a form settle lower.", "r²SCAN": 0.92, "HSE06": 0.76, "DD-PBE0": 0.41, "HISS": 0.5}, {"member": "In:Ga:Zn = 3:1:2, cooled at 10 K/ps", "note": "Over 11 of 14 sites, with a standard error of about 0.09. Those that have it needn't be typical. At 2 of the 11 the vacancy is shallow in r²SCAN. Hops were searched at 13 sites, which lets a form settle lower.", "r²SCAN": 0.79, "HSE06": 0.6, "DD-PBE0": 0.26, "HISS": 0.3, "HSE06, relaxed": 0.57}], "agreement": {"margin": 0.13, "all methods": {"on_each_member's_sign": {"agree": 2, "disagree": 1, "too_close_to_tell": 2}, "on_each_pair's_order": {"agree": 6, "disagree": 0, "too_close_to_tell": 4}}, "HSE06 against r²SCAN": {"on_each_member's_sign": {"agree": 5, "disagree": 0}, "on_each_pair's_order": {"agree": 6, "disagree": 0, "too_close_to_tell": 4}, "mean_difference": -0.198, "mean_absolute_difference_as_percent_of_the_mean_size": 31.0, "mean_absolute_difference_in_changes_between_members_as_percent_of_their_mean_size": 14.8}, "DD-PBE0 against r²SCAN": {"on_each_member's_sign": {"agree": 2, "disagree": 1, "too_close_to_tell": 2}, "on_each_pair's_order": {"agree": 6, "disagree": 0, "too_close_to_tell": 4}, "mean_difference": -0.598, "mean_absolute_difference_as_percent_of_the_mean_size": 93.7, "mean_absolute_difference_in_changes_between_members_as_percent_of_their_mean_size": 43.4}, "HISS against r²SCAN": {"on_each_member's_sign": {"agree": 2, "disagree": 0, "too_close_to_tell": 3}, "on_each_pair's_order": {"agree": 6, "disagree": 0, "too_close_to_tell": 4}, "mean_difference": -0.476, "mean_absolute_difference_as_percent_of_the_mean_size": 74.6, "mean_absolute_difference_in_changes_between_members_as_percent_of_their_mean_size": 18.9}, "HSE06, relaxed against r²SCAN": {"on_each_member's_sign": {"agree": 4, "disagree": 0}, "on_each_pair's_order": {"agree": 3, "disagree": 0, "too_close_to_tell": 3}, "mean_difference": -0.233, "mean_absolute_difference_as_percent_of_the_mean_size": 41.0, "mean_absolute_difference_in_changes_between_members_as_percent_of_their_mean_size": 10.7}}}, {"quantity": "the mean over sites of the energy of filling the same site's vacancy from ½F₂, from charge 0 to +1, with electrons at the conduction edge, in eV", "methods_and_checks": ["Plane-wave PAW DFT in our DFT code, in periodic amorphous cells of about 72 metal atoms that a learned potential quenched and r²SCAN relaxed. r²SCAN found the structures, and the hybrids are single points there. DD-PBE0 has 1/ε∞ of exact exchange, and HISS is a double range-separated hybrid. Each site is an O that was chosen at random, apart from its cell's others. \"HSE06, relaxed\" is no single point, but has each structure converged again in HSE06. At each charge DFT relaxed starting structures about the site. Where a first round of those gave a form of the wanted sort, with an even number of electrons, a learned potential proposed more. The lowest form of that sort was taken, which needn't be the lowest in the cell. Where hops were searched, it then settled, step by step, into any lower minimum that it reaches with its charge kept, either over less than 0.2 eV or, if that minimum is no hop away, by a way no higher than its lowest hop. The film wasn't annealed about it. At +1 it's the ion F⁻ at the chosen O's site, or within 2.5 Å of it. At −1, r²SCAN searched for a form that traps two further electrons on metals, of which one lies within 4.2 Å of that site or of the ion. Where there is none, or the level (+1/−1) lies over the conduction edge, it's a shallow donor as far as this search shows, and any such trap is at most metastable. Its starts had the ion at or beside its site, so that form and level are for an ion that has had no time to diffuse away. Parting into a neutral vacancy and a distant ion is often lower, and is estimated apart, where both were calculated. That adds the vacancy's formation energy to that of the added ion that is its cell's lowest in r²SCAN, with no interaction or barrier. Charge 0 wasn't searched, since all three traps of one electron that we tested gave it to the band in a larger cell. A formation energy has the Fermi level at the same method's conduction edge, counts F from ½F₂ and O from ½O₂ at rest, and has Kumagai and Oba's correction for a charge's images. A level (q/q′) is the Fermi level at which those charges' lowest forms tie. Unless they say otherwise, levels are counted from the same method's conduction edge in the perfect cell, with its atoms at rest, so a positive one is in the band. The valence edge is that cell's highest filled level, and a level under it means that the holes would rather be in the band. Two charges' forms may lie at different places, and what is calculated from both then includes the energy of that move. A site that has no such form, as one that traps nothing, has no value. Two sites that lead to one form count once. The methods share their sites, so they can agree on a difference that is only the sites' scatter. At 30 sites of ten such defects in three compositions, r²SCAN's search was repeated with up to twice the starts and other random shakes. Of their 55 forms, 51 kept their energy within 0.05 eV. The other four differed by 0.3 to 0.5 eV (20 to 35% of r²SCAN's mean gap), two each way, so a search can miss a lower form. The two that fell were among the five traps beside F or Cl, so the level (+1/−1) may well be too high, there by 0.15 eV. In cells four times as large, relaxed again in r²SCAN at the lower cutoff and with no new search, 55 formation energies moved by 0.13 eV, and 39 levels by 0.12 (root mean squares; both about 9% of that gap). Those of charged added O, of two holes and of two trapped electrons moved by up to 0.5. At the same structures, 16 r²SCAN levels differed in VASP by 0.04 eV, and 47 formation energies by 0.08 (root mean squares; 3 and 6% of that gap). From each method's conduction edge, 27 two-electron levels of added O, and of N, F or Cl in an O's place, lay on average 0.60 eV higher in r²SCAN than in the RPA with G₀W₀'s edge, and 0.42 higher in HSE06 (20 and 14% of G₀W₀'s gap). DD-PBE0's and HISS's differed from the RPA's by 2 and 4% of it (root mean squares). No energy or level of this defect in an amorphous film was compared with a measurement, so those and their trends with composition are unchecked. In crystals, the enthalpies of making ZnF₂ and GaF₃ from their metals' oxides and F₂, with O₂ given off, were compared with measured ones, at 298 K and with r²SCAN's harmonic modes. HSE06's were 2.5% off (0.05 eV for each F; a root mean square), within our bar of 0.2 eV, r²SCAN's and DD-PBE0's 3%, and HISS's 6%. In crystalline In₂O₃ and ZnO, r²SCAN's search found no form that traps further electrons. That agrees with measured films of In₂O₃ and (Mg,Zn)O, in which F is a shallow donor, though most of their F gives no carrier. HSE06's gap of amorphous InGaZnO₄ is 21% under measured ones, and DD-PBE0's and HISS's are 8 to 9% over."], "members": [{"member": "In:Ga:Zn = 0:1:2, cooled at 30 K/ps", "note": "Over 12 of 14 sites, with a standard error of about 0.11. Hops were searched at 14 sites, which lets a form settle lower.", "r²SCAN": -4.51, "HSE06": -4.09, "DD-PBE0": -3.71, "HISS": -4.16, "HSE06, relaxed": -4.06}, {"member": "In:Ga:Zn = 1:3:6, cooled at 10 K/ps", "note": "Over 14 of 16 sites, with a standard error of about 0.09. Hops were searched at 16 sites, which lets a form settle lower.", "r²SCAN": -4.61, "HSE06": -4.2, "DD-PBE0": -3.85, "HISS": -4.29, "HSE06, relaxed": -4.17}, {"member": "In:Ga:Zn = 1:1:2, cooled at 30 K/ps", "note": "Over 13 of 16 sites, with a standard error of about 0.10. Hops were searched at 16 sites, which lets a form settle lower.", "r²SCAN": -4.49, "HSE06": -4.1, "DD-PBE0": -3.77, "HISS": -4.2, "HSE06, relaxed": -4.07}, {"member": "In:Ga:Zn = 2:1:2, cooled at 10 K/ps", "note": "Over 10 of 14 sites, with a standard error of about 0.10. Those that have it needn't be typical. Hops were searched at 14 sites, which lets a form settle lower.", "r²SCAN": -4.97, "HSE06": -4.57, "DD-PBE0": -4.27, "HISS": -4.69, "HSE06, relaxed": -4.54}, {"member": "In:Ga:Zn = 3:1:2, cooled at 10 K/ps", "note": "Over 11 of 14 sites, with a standard error of about 0.15. Those that have it needn't be typical. Hops were searched at 13 sites, which lets a form settle lower.", "r²SCAN": -4.81, "HSE06": -4.38, "DD-PBE0": -4.08, "HISS": -4.48, "HSE06, relaxed": -4.34}], "agreement": {"margin": 0.22, "all methods": {"on_each_member's_sign": {"agree": 5, "disagree": 0}, "on_each_pair's_order": {"agree": 5, "disagree": 0, "too_close_to_tell": 5}}, "HSE06 against r²SCAN": {"on_each_member's_sign": {"agree": 5, "disagree": 0}, "on_each_pair's_order": {"agree": 5, "disagree": 0, "too_close_to_tell": 5}, "mean_difference": 0.41, "mean_absolute_difference_as_percent_of_the_mean_size": 8.8, "mean_absolute_difference_in_changes_between_members_as_percent_of_their_mean_size": 7.9}, "DD-PBE0 against r²SCAN": {"on_each_member's_sign": {"agree": 5, "disagree": 0}, "on_each_pair's_order": {"agree": 5, "disagree": 0, "too_close_to_tell": 5}, "mean_difference": 0.742, "mean_absolute_difference_as_percent_of_the_mean_size": 15.9, "mean_absolute_difference_in_changes_between_members_as_percent_of_their_mean_size": 19.0}, "HISS against r²SCAN": {"on_each_member's_sign": {"agree": 5, "disagree": 0}, "on_each_pair's_order": {"agree": 5, "disagree": 0, "too_close_to_tell": 5}, "mean_difference": 0.314, "mean_absolute_difference_as_percent_of_the_mean_size": 6.7, "mean_absolute_difference_in_changes_between_members_as_percent_of_their_mean_size": 14.3}, "HSE06, relaxed against r²SCAN": {"on_each_member's_sign": {"agree": 5, "disagree": 0}, "on_each_pair's_order": {"agree": 5, "disagree": 0, "too_close_to_tell": 5}, "mean_difference": 0.442, "mean_absolute_difference_as_percent_of_the_mean_size": 9.4, "mean_absolute_difference_in_changes_between_members_as_percent_of_their_mean_size": 9.5}}}, {"quantity": "the mean over sites of the energy of filling the same site's vacancy from ½F₂, from charge +2 to +1, with electrons at the conduction edge, in eV", "methods_and_checks": ["Plane-wave PAW DFT in our DFT code, in periodic amorphous cells of about 72 metal atoms that a learned potential quenched and r²SCAN relaxed. r²SCAN found the structures, and the hybrids are single points there. DD-PBE0 has 1/ε∞ of exact exchange, and HISS is a double range-separated hybrid. Each site is an O that was chosen at random, apart from its cell's others. \"HSE06, relaxed\" is no single point, but has each structure converged again in HSE06. At each charge DFT relaxed starting structures about the site. Where a first round of those gave a form of the wanted sort, with an even number of electrons, a learned potential proposed more. The lowest form of that sort was taken, which needn't be the lowest in the cell. Where hops were searched, it then settled, step by step, into any lower minimum that it reaches with its charge kept, either over less than 0.2 eV or, if that minimum is no hop away, by a way no higher than its lowest hop. The film wasn't annealed about it. At +1 it's the ion F⁻ at the chosen O's site, or within 2.5 Å of it. At −1, r²SCAN searched for a form that traps two further electrons on metals, of which one lies within 4.2 Å of that site or of the ion. Where there is none, or the level (+1/−1) lies over the conduction edge, it's a shallow donor as far as this search shows, and any such trap is at most metastable. Its starts had the ion at or beside its site, so that form and level are for an ion that has had no time to diffuse away. Parting into a neutral vacancy and a distant ion is often lower, and is estimated apart, where both were calculated. That adds the vacancy's formation energy to that of the added ion that is its cell's lowest in r²SCAN, with no interaction or barrier. Charge 0 wasn't searched, since all three traps of one electron that we tested gave it to the band in a larger cell. A formation energy has the Fermi level at the same method's conduction edge, counts F from ½F₂ and O from ½O₂ at rest, and has Kumagai and Oba's correction for a charge's images. A level (q/q′) is the Fermi level at which those charges' lowest forms tie. Unless they say otherwise, levels are counted from the same method's conduction edge in the perfect cell, with its atoms at rest, so a positive one is in the band. The valence edge is that cell's highest filled level, and a level under it means that the holes would rather be in the band. Two charges' forms may lie at different places, and what is calculated from both then includes the energy of that move. A site that has no such form, as one that traps nothing, has no value. Two sites that lead to one form count once. The methods share their sites, so they can agree on a difference that is only the sites' scatter. At 30 sites of ten such defects in three compositions, r²SCAN's search was repeated with up to twice the starts and other random shakes. Of their 55 forms, 51 kept their energy within 0.05 eV. The other four differed by 0.3 to 0.5 eV (20 to 35% of r²SCAN's mean gap), two each way, so a search can miss a lower form. The two that fell were among the five traps beside F or Cl, so the level (+1/−1) may well be too high, there by 0.15 eV. In cells four times as large, relaxed again in r²SCAN at the lower cutoff and with no new search, 55 formation energies moved by 0.13 eV, and 39 levels by 0.12 (root mean squares; both about 9% of that gap). Those of charged added O, of two holes and of two trapped electrons moved by up to 0.5. At the same structures, 16 r²SCAN levels differed in VASP by 0.04 eV, and 47 formation energies by 0.08 (root mean squares; 3 and 6% of that gap). From each method's conduction edge, 27 two-electron levels of added O, and of N, F or Cl in an O's place, lay on average 0.60 eV higher in r²SCAN than in the RPA with G₀W₀'s edge, and 0.42 higher in HSE06 (20 and 14% of G₀W₀'s gap). DD-PBE0's and HISS's differed from the RPA's by 2 and 4% of it (root mean squares). No energy or level of this defect in an amorphous film was compared with a measurement, so those and their trends with composition are unchecked. In crystals, the enthalpies of making ZnF₂ and GaF₃ from their metals' oxides and F₂, with O₂ given off, were compared with measured ones, at 298 K and with r²SCAN's harmonic modes. HSE06's were 2.5% off (0.05 eV for each F; a root mean square), within our bar of 0.2 eV, r²SCAN's and DD-PBE0's 3%, and HISS's 6%. In crystalline In₂O₃ and ZnO, r²SCAN's search found no form that traps further electrons. That agrees with measured films of In₂O₃ and (Mg,Zn)O, in which F is a shallow donor, though most of their F gives no carrier. HSE06's gap of amorphous InGaZnO₄ is 21% under measured ones, and DD-PBE0's and HISS's are 8 to 9% over."], "members": [{"member": "In:Ga:Zn = 0:1:2, cooled at 30 K/ps", "note": "Over 12 of 14 sites, with a standard error of about 0.13. Hops were searched at 14 sites, which lets a form settle lower.", "r²SCAN": -4.9, "HSE06": -5.04, "DD-PBE0": -5.65, "HISS": -5.77, "HSE06, relaxed": -5.04}, {"member": "In:Ga:Zn = 1:3:6, cooled at 10 K/ps", "note": "Over 13 of 16 sites, with a standard error of about 0.09. Hops were searched at 16 sites, which lets a form settle lower.", "r²SCAN": -4.56, "HSE06": -4.63, "DD-PBE0": -5.15, "HISS": -5.29, "HSE06, relaxed": -4.65}, {"member": "In:Ga:Zn = 1:1:2, cooled at 30 K/ps", "note": "Over 14 of 16 sites, with a standard error of about 0.14. Hops were searched at 16 sites, which lets a form settle lower.", "r²SCAN": -4.49, "HSE06": -4.54, "DD-PBE0": -5.03, "HISS": -5.25, "HSE06, relaxed": -4.56}, {"member": "In:Ga:Zn = 2:1:2, cooled at 10 K/ps", "note": "Over 12 of 14 sites, with a standard error of about 0.15. Hops were searched at 14 sites, which lets a form settle lower.", "r²SCAN": -4.46, "HSE06": -4.43, "DD-PBE0": -4.83, "HISS": -5.13}, {"member": "In:Ga:Zn = 3:1:2, cooled at 10 K/ps", "note": "Over 11 of 14 sites, with a standard error of about 0.16. Those that have it needn't be typical. Hops were searched at 13 sites, which lets a form settle lower.", "r²SCAN": -4.37, "HSE06": -4.29, "DD-PBE0": -4.66, "HISS": -4.99, "HSE06, relaxed": -4.31}], "agreement": {"margin": 0.23, "all methods": {"on_each_member's_sign": {"agree": 5, "disagree": 0}, "on_each_pair's_order": {"agree": 4, "disagree": 0, "too_close_to_tell": 6}}, "HSE06 against r²SCAN": {"on_each_member's_sign": {"agree": 5, "disagree": 0}, "on_each_pair's_order": {"agree": 4, "disagree": 0, "too_close_to_tell": 6}, "mean_difference": -0.03, "mean_absolute_difference_as_percent_of_the_mean_size": 1.6, "mean_absolute_difference_in_changes_between_members_as_percent_of_their_mean_size": 46.6}, "DD-PBE0 against r²SCAN": {"on_each_member's_sign": {"agree": 5, "disagree": 0}, "on_each_pair's_order": {"agree": 4, "disagree": 0, "too_close_to_tell": 6}, "mean_difference": -0.508, "mean_absolute_difference_as_percent_of_the_mean_size": 11.2, "mean_absolute_difference_in_changes_between_members_as_percent_of_their_mean_size": 98.3}, "HISS against r²SCAN": {"on_each_member's_sign": {"agree": 5, "disagree": 0}, "on_each_pair's_order": {"agree": 4, "disagree": 0, "too_close_to_tell": 6}, "mean_difference": -0.73, "mean_absolute_difference_as_percent_of_the_mean_size": 16.0, "mean_absolute_difference_in_changes_between_members_as_percent_of_their_mean_size": 50.9}, "HSE06, relaxed against r²SCAN": {"on_each_member's_sign": {"agree": 4, "disagree": 0}, "on_each_pair's_order": {"agree": 3, "disagree": 0, "too_close_to_tell": 3}, "mean_difference": -0.06, "mean_absolute_difference_as_percent_of_the_mean_size": 2.0, "mean_absolute_difference_in_changes_between_members_as_percent_of_their_mean_size": 37.3}}}]}